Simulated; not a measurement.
{"formula": "K2Sr(SO4)2", "space_group": "R-3m", "property": "electric field gradients and quadrupole couplings", "method": {"name": "r²SCAN", "program": "dft", "known_error": "In our tests on 74 crystals, 83 quadrupole couplings of various elements lay typically 10% from the measured ones, and within 25% four times in five, though small ones can be far off."}, "notes": ["The gradients are for atoms at rest. Vzz is the tensor's principal value of largest size. A coupling is the size of eQVzz/h, for the isotope's tabulated quadrupole moment Q (Stone, IAEA, INDC(NDS)-0833, 2021). A site's number counts its element's sites in the structure's order.", "The remaining notes are on the crystal's structure and ground state.", "The gap in r²SCAN is typically 20 to 30% too narrow, by our tests."], "structure": {"cell": {"a": 5.453, "c": 20.852}, "sites": [["K", "6c", 0, 0, 0.2012], ["Sr", "3a", 0, 0, 0], ["S", "6c", 0, 0, 0.4018], ["O", "6c", 0, 0, 0.3309], ["O", "18h", 0.1483, 0.8517, 0.5744]], "relaxed_in": "r²SCAN", "starting_structure": "a calculated one, made by putting other elements into a structure from the Materials Project or the Crystallography Open Database and relaxing it with the learned potential PET-OMat"}, "values": {"sites": {"K": {"Vzz_1e21_V_per_m2": -0.41, "asymmetry": 0.0, "Vzz_axis": "along c (towards a neighbouring O)", "isotope": "39K", "quadrupole_coupling_size_MHz": 0.603, "highest_NQR_line_MHz": 0.302}, "Sr": {"Vzz_1e21_V_per_m2": -8.11, "asymmetry": 0.0, "isotope": "87Sr", "quadrupole_coupling_size_MHz": 59.8, "highest_NQR_line_MHz": 9.97}, "S": {"Vzz_1e21_V_per_m2": -0.35, "asymmetry": 0.0, "isotope": "33S", "quadrupole_coupling_size_MHz": 0.58, "highest_NQR_line_MHz": 0.29}, "O1": {"Vzz_1e21_V_per_m2": 13.0, "asymmetry": 0.0, "isotope": "17O", "quadrupole_coupling_size_MHz": 8.06, "highest_NQR_line_MHz": 2.42}, "O2": {"Vzz_1e21_V_per_m2": 13.3, "asymmetry": 0.01, "isotope": "17O", "quadrupole_coupling_size_MHz": 8.23, "highest_NQR_line_MHz": 2.47}}}, "ground_state": {"method": "r²SCAN", "program": "dft", "energy_above_hull_meV_per_atom": 0, "magnetic_order": "none"}, "run_times": {"this_property": ["r²SCAN single point with electric field gradients (13 atoms, 245 k-points): 16 s on 4 vCPUs (Intel Xeon)."]}}